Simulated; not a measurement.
{"formula": "SrHgO2", "space_group": "R-3m", "property": "Seebeck coefficient against doping and temperature", "of": {"carriers": "electrons"}, "method": {"name": "Boltzmann equation at a constant relaxation time, on r²SCAN's bands with spin–orbit coupling", "program": "The DFT code and BoltzTraP2 26.3.1", "known_error": "In our only tests with gaps over 1 eV in r²SCAN, on three oxides and TiCoSb, whose gaps reach 2.2 eV, it fell short of all 14 measured coefficients, typically by a third."}, "notes": ["BoltzTraP2 interpolated the bands from 185 k-points that symmetry leaves distinct, and misses further points near the edges by about 1 meV.", "Each mass is that of one parabolic band with as many electrons and the same conductivity or Seebeck coefficient.", "The values without an axis are for grains of all orientations side by side.", "While one sign of carrier conducts, the coefficient depends on how the relaxation time changes with energy, and not on its length. The second set of values has scattering in proportion to the density of states, which in doped crystals missed measurements by more, nearly always falling short, and sometimes had the wrong sign.", "Doping only moves the Fermi level in the static crystal's bands, which is crude at 10²¹ per cm³. Phonon drag and polarons are left out, and whether the crystal can be so doped or so heated isn't calculated.", "The remaining notes are on the crystal's structure and ground state.", "A measured crystal that otherwise matches it is reported with a distortion to a lower symmetry, which the calculated one lacks.", "The gap in r²SCAN is typically 20 to 30% too narrow, by our tests."], "structure": {"cell": {"a": 3.833, "c": 19.06}, "sites": [["Sr", "3a", 0, 0, 0], ["Hg", "3b", 0, 0, 0.5], ["O", "6c", 0, 0, 0.3969]], "relaxed_in": "r²SCAN", "starting_structure": "a calculated one from the Materials Project"}, "values": {"net_doping_per_cm3": [1e+18, 1e+19, 1e+20, 1e+21], "seebeck_coefficient_microvolt_per_K": {"300 K": [-445, -252, -100, -70], "600 K": [-578, -383, -215, -122], "900 K": [-685, -488, -303, -161]}, "seebeck_coefficient_with_scattering_by_density_of_states_microvolt_per_K": {"300 K": [-390, -200, -50, 1], "600 K": [-482, -285, -104, 2], "900 K": [-552, -355, -166, -26]}, "seebeck_coefficient_by_axis_microvolt_per_K": {"a": {"300 K": [-445, -252, -107, -84], "600 K": [-604, -410, -248, -141], "900 K": [-719, -522, -336, -179]}, "c": {"300 K": [-445, -252, -95, -45], "600 K": [-556, -360, -184, -86], "900 K": [-644, -447, -261, -126]}}, "conductivity_over_relaxation_time_1e18_per_ohm_m_s": {"300 K": [0.045, 0.44, 4.2, 31], "600 K": [0.04, 0.39, 3.7, 28], "900 K": [0.032, 0.32, 3.1, 25]}, "conductivity_over_relaxation_time_by_axis_1e18_per_ohm_m_s": {"a": {"300 K": [0.029, 0.29, 2.7, 30], "600 K": [0.028, 0.28, 2.7, 27], "900 K": [0.026, 0.26, 2.6, 24]}, "c": {"300 K": [0.076, 0.76, 7.1, 34], "600 K": [0.064, 0.63, 5.6, 30], "900 K": [0.044, 0.44, 4.0, 25]}}, "fermi_level_above_the_conduction_band_bottom_eV": {"300 K": [-0.07, 0.0, 0.1, 0.28], "600 K": [-0.2, -0.08, 0.06, 0.26], "900 K": [-0.38, -0.2, -0.01, 0.21]}, "conductivity_mass_in_electron_masses": {"300 K": [0.63, 0.64, 0.68, 0.91], "600 K": [0.71, 0.72, 0.76, 1.0], "900 K": [0.88, 0.89, 0.92, 1.1]}, "seebeck_mass_in_electron_masses": {"300 K": [0.69, 0.69, 0.78, 2.4], "600 K": [0.96, 0.98, 1.2, 2.3], "900 K": [1.5, 1.5, 1.6, 2.3]}, "highest_power_factor_over_relaxation_time_1e10_W_per_m_K2_s": {"300 K": 15, "600 K": 42, "900 K": 64}, "doping_at_that_power_factor_per_cm3": {"300 K": 1e+21, "600 K": 1e+21, "900 K": 1e+21}, "seebeck_coefficient_at_that_power_factor_microvolt_per_K": {"300 K": -70, "600 K": -122, "900 K": -161}, "with_a_coefficient_of_at_least_100_microvolt_per_K": {"highest_power_factor_over_relaxation_time_1e10_W_per_m_K2_s": {"300 K": 4.2}, "doping_at_that_power_factor_per_cm3": {"300 K": 1e+20}, "seebeck_coefficient_at_that_power_factor_microvolt_per_K": {"300 K": -100}}, "gap_of_these_bands_eV": 2.82}, "ground_state": {"method": "r²SCAN", "program": "dft", "energy_above_hull_meV_per_atom": 0, "magnetic_order": "none"}, "notes_on_the_results": {"notes": ["The bands have a gap of 2.82 eV, against a gap of 2.85 eV without spin–orbit coupling.", "Within 0.3 eV of their bottom, the conduction bands have minima at Γ (one valley) and at the zone-boundary point k = (0.5, 0, 0.5) (3 valleys, 0.20 eV higher). Here k is in the reciprocal axes of the conventional cell. Valleys with a barrier of under 15 meV between them count as one.", "The highest power factor is sought among the dopings of 10¹⁷ to 10²¹ per cm³ that give the coefficient the carriers' own sign, and leave the Fermi level within 0.5 eV of the gap. At 300, 600 and 900 K it is still rising at one of those limits. At 300 K its coefficient is under 100 μV/K in size, so the carriers' own conduction of heat would leave a poor thermoelectric."]}, "run_times": {"this_property": ["r²SCAN+SOC single point with band energies, 2 runs (4 atoms, 108 k-points): 10 s (bands at 34 k-points) and 11 s (bands at 58 k-points) on 4 vCPUs (AMD EPYC).", "r²SCAN+SOC single point with band energies (4 atoms, 108 k-points, bands at 133 k-points): 7 s on 16 vCPUs (AMD EPYC).", "BoltzTraP2, band interpolation and Boltzmann transport (4 atoms, 5 bands, 185 irreducible k-points): 6 s on 4 vCPUs (AMD EPYC).", "BoltzTraP2, band interpolation and search for valleys (4 atoms, 5 bands, 185 irreducible k-points): 4 s on 4 vCPUs (AMD EPYC).", "Together these used 3.9 vCPU-minutes."]}}